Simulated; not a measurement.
{"material": "amorphous SiO₂/largely crystalline HfO₂ with an oxide layer of 50% Ba and 50% Ta", "family": "dipole layers between amorphous silica and largely crystalline hafnia", "design": {"dopant": "Ta", "codopant": "Ba", "share": 50}, "added_cations_1e14_per_cm2": {"Ba": 3.63, "Ta": 3.63}, "method": "Learned potentials made this structure. NEP89 quenched the two films, and PET-MAD relaxed them, and then, with every mass set to 25 u, melted the middle of the stack at 5000 K, held it at 3200 K for 4.5 ps, cooled it to 1400 K in 9 ps and then to 100 K, and relaxed it. r²SCAN at 500 eV (PAW, Γ point, dipole correction) then relaxed it for up to 12 steps, towards 0.12 eV/Å. Atoms tagged 0 stayed where the potentials put them, and those tagged 2 moved as one body. The undoped stacks' and crystalline oxides' values were calculated beforehand in the DFT code, with the same PAW files. A threshold shift is the vacuum step of a blank, which is the same stack with a layer of HfO₂, less this stack's.", "check_against_measurements": "This method missed its check: for six elements, differences between mean shifts were 0.32 V off, where 0.25 was allowed and predicting no change gives 0.44. That supports a large change's direction, and not its size. The other quantities are unchecked. No measured shift was compared for Ba.", "limits": "There is no silicon channel, gate metal or fixed charge, and the layer was put at the interface by hand. The potentials have no explicit long-range electrostatics. PET-MAD's energies favour large dipoles more than r²SCAN's do, so it probably exaggerates differences between layers. The slab's free faces can set its gap. The melt's height is fixed by an assumed volume for each oxide, which the added thickness mostly repeats.", "note": "This is one small glass. Its step scatters from glass to glass by 0.6 to 1.2 V, depending on the layer, so only the mean of many is a prediction. A state's shares are as the DFT code divides it among the atoms, and another division would give other shares.", "zero_of_the_shifts": "The blank only adds HfO₂ to HfO₂, which should shift nothing, yet its vacuum step lies 0.26 ± 0.05 V from that of the stack with no layer, for an unknown cause. So the zero of these shifts is unsure by about that much, and those from the blank were mostly more negative than the measured ones.", "threshold_shift_of_all_cells_V": {"mean": -0.731, "standard_error": 0.082, "cells": 128, "mean_from_the_stack_with_no_layer": -0.466}, "r2SCAN": {"vacuum_step_hafnia_less_silica_eV": -0.314, "slab_gap_eV": 4.19, "highest_filled_state_shares": {"Si": 0.0, "O": 0.95, "Hf": 0.04, "Ta": 0.0, "Ba": 0.0}, "lowest_empty_state_shares": {"Si": 0.0, "O": 0.34, "Hf": 0.06, "Ta": 0.55, "Ba": 0.05}, "threshold_shift_V": -1.312, "largest_force_left_eV_per_angstrom": 0.037, "dopants": {"Ba": {"effective_coordination_number": 5.36, "oxygen_bond_angstrom": 2.712, "share_of_its_oxygens_on_Si": 0.4, "share_of_its_oxygens_on_Hf": 0.5}, "Ta": {"effective_coordination_number": 5.39, "oxygen_bond_angstrom": 1.984, "share_of_its_oxygens_on_Si": 0.14, "share_of_its_oxygens_on_Hf": 0.68}}, "Si_O_Si_bridges": 45, "oxygens_on_one_Si": 6, "O_O_bonds": 0}, "structure_from_the_learned_potentials": {"cell_angstrom": [10.5, 10.5, 30.0], "elements": "Si Si O O Si O O Si O Si Si Si O O O O Si Si O O O O Si O O O O O Si O Si O O O O O Si O Si O Si O O O O O O O O O Si O Si Si Si Si O Si O O O O O Si Si O O O O O O Si O O O O O O Hf O O O O O Hf O O Hf O Hf O O Hf O O O Hf Hf O Hf Hf O O Hf O O O O Hf Hf O Hf Hf Hf O O O O Hf O O O O O O O Hf O Hf Hf O O Hf O O O O Hf Hf Hf O Hf O O O O O Ta O O Ba O Ta O Ba O Ta O O Ba Ta O O Ba O O", "tags": "1001111011100101110100101010010110101001110001111110100011100001001110101122122121122222211111211212222112122221212111122211111121222121212111221111111111111111111111", "positions_angstrom": [[7.041, 1.68, 14.542], [10.06, 7.42, 6.409], [2.42, 7.739, 7.548], [3.824, 8.015, 9.799], [10.464, 10.083, 13.737], [0.578, 3.361, 9.616], [8.708, 6.019, 9.863], [6.4, 3.985, 6.956], [5.418, 0.071, 10.682], [4.369, 2.711, 13.462], [8.624, 1.243, 12.047], [7.18, 6.887, 6.103], [9.618, 8.591, 7.461], [4.161, 1.307, 12.648], [2.889, 2.609, 8.472], [0.797, 9.445, 10.059], [10.021, 3.514, 10.824], [7.695, 4.764, 9.658], [6.654, 5.325, 6.013], [10.323, 4.899, 11.644], [2.307, 5.9, 5.752], [6.117, 7.909, 5.372], [4.962, 4.922, 11.263], [0.992, 3.598, 6.946], [3.971, 4.296, 10.15], [8.722, 7.001, 5.543], [10.006, 7.628, 11.513], [6.251, 1.048, 8.519], [8.091, 9.01, 7.826], [4.997, 3.881, 12.491], [3.432, 8.661, 8.398], [2.657, 0.624, 10.67], [0.386, 0.739, 14.748], [0.709, 1.144, 8.393], [8.154, 2.566, 15.305], [4.889, 4.062, 7.525], [9.236, 6.187, 11.422], [2.571, 5.163, 8.226], [4.986, 8.916, 5.997], [2.042, 7.43, 11.562], [1.672, 0.167, 9.412], [1.054, 9.486, 12.692], [0.806, 8.001, 5.505], [0.138, 6.085, 7.17], [6.625, 2.439, 6.374], [5.537, 2.354, 14.605], [7.948, 0.947, 10.634], [7.032, 0.112, 15.062], [9.166, 10.393, 12.783], [8.488, 3.52, 10.33], [3.625, 7.728, 11.359], [2.778, 10.134, 8.39], [0.831, 8.517, 11.406], [1.266, 2.675, 8.28], [3.678, 4.028, 8.592], [6.469, 0.862, 6.895], [5.125, 2.734, 19.144], [4.016, 0.189, 11.508], [7.446, 1.813, 12.971], [7.447, 4.266, 8.155], [7.717, 10.283, 6.838], [4.834, 8.659, 7.604], [3.55, 8.438, 5.311], [6.769, 0.227, 9.809], [1.484, 5.181, 7.0], [7.299, 7.582, 7.588], [9.956, 2.234, 11.887], [7.569, 9.397, 9.312], [10.17, 8.92, 14.832], [5.354, 0.035, 5.97], [3.928, 9.145, 12.124], [2.321, 7.546, 5.933], [7.504, 9.917, 18.985], [4.882, 0.517, 20.47], [3.608, 4.398, 24.638], [6.053, 7.892, 24.686], [10.265, 2.483, 18.701], [6.373, 6.14, 22.874], [7.49, 0.892, 23.154], [2.026, 5.957, 19.076], [3.652, 6.137, 22.678], [10.226, 0.891, 20.719], [10.255, 7.92, 20.578], [8.907, 9.64, 22.677], [7.491, 4.392, 23.16], [8.861, 7.893, 24.635], [3.607, 0.893, 24.629], [2.242, 7.89, 23.156], [6.048, 0.888, 24.679], [8.409, 2.63, 17.316], [9.009, 0.629, 16.927], [7.1, 4.229, 17.382], [8.941, 9.613, 20.493], [7.783, 4.454, 21.069], [8.855, 0.894, 24.63], [7.752, 2.722, 19.319], [8.44, 5.966, 17.094], [10.155, 6.14, 24.263], [10.269, 9.72, 18.766], [2.242, 4.392, 23.16], [4.906, 9.638, 24.257], [6.372, 2.642, 22.872], [1.127, 9.641, 22.876], [6.429, 4.46, 19.439], [2.222, 2.878, 18.994], [6.052, 4.387, 24.689], [7.554, 6.153, 19.108], [8.9, 2.646, 22.678], [4.904, 6.139, 24.265], [2.238, 0.892, 23.158], [3.651, 2.648, 22.679], [8.98, 6.256, 20.518], [7.493, 7.89, 23.159], [3.63, 2.773, 20.564], [1.123, 6.14, 22.869], [2.445, 1.019, 20.952], [9.669, 4.222, 17.181], [6.514, 6.651, 16.503], [9.277, 2.729, 20.643], [8.859, 4.398, 24.635], [3.655, 9.638, 22.673], [1.122, 2.641, 22.868], [2.294, 9.613, 19.169], [7.811, 7.956, 21.075], [10.256, 4.476, 20.326], [2.475, 7.761, 21.024], [1.163, 0.927, 19.25], [4.565, 7.886, 19.521], [10.154, 9.64, 24.265], [3.611, 6.008, 20.434], [0.803, 7.888, 24.685], [0.798, 0.892, 24.687], [4.904, 2.641, 24.264], [2.492, 4.378, 21.088], [0.802, 4.388, 24.686], [7.718, 0.883, 21.072], [3.611, 7.891, 24.628], [3.691, 9.431, 20.524], [10.153, 2.641, 24.262], [1.086, 7.852, 19.085], [5.588, 9.111, 17.183], [6.442, 1.103, 19.487], [6.378, 9.639, 22.866], [8.901, 6.142, 22.677], [6.335, 5.068, 10.452], [8.504, 8.564, 16.823], [9.318, 6.157, 15.383], [0.007, 9.916, 16.668], [8.085, 6.131, 12.475], [6.616, 1.321, 17.437], [7.664, 7.761, 14.17], [3.679, 7.0, 16.46], [0.764, 4.386, 18.425], [3.09, 3.224, 14.256], [0.432, 3.245, 14.624], [1.649, 4.479, 16.792], [7.257, 9.965, 16.962], [4.472, 6.414, 11.803], [4.977, 4.527, 20.883], [4.154, 3.544, 16.753], [5.066, 7.241, 17.551], [10.109, 6.298, 18.494], [4.809, 5.549, 18.592], [1.348, 6.808, 15.141], [1.289, 0.645, 17.186], [1.013, 8.305, 17.077]]}, "structure_after_r2SCAN": {"cell_angstrom": [10.5, 10.5, 30.0], "elements": "Si Si O O Si O O Si O Si Si Si O O O O Si Si O O O O Si O O O O O Si O Si O O O O O Si O Si O Si O O O O O O O O O Si O Si Si Si Si O Si O O O O O Si Si O O O O O O Si O O O O O O Hf O O O O O Hf O O Hf O Hf O O Hf O O O Hf Hf O Hf Hf O O Hf O O O O Hf Hf O Hf Hf Hf O O O O Hf O O O O O O O Hf O Hf Hf O O Hf O O O O Hf Hf Hf O Hf O O O O O Ta O O Ba O Ta O Ba O Ta O O Ba Ta O O Ba O O", "tags": "1001111011100101110100101010010110101001110001111110100011100001001110101122122121122222211111211212222112122221212111122211111121222121212111221111111111111111111111", "positions_angstrom": [[7.042, 1.959, 14.536], [10.06, 7.42, 6.409], [2.42, 7.739, 7.548], [3.794, 8.047, 9.813], [10.425, 10.255, 13.741], [0.586, 3.395, 9.603], [8.673, 6.092, 9.858], [6.4, 3.985, 6.956], [5.426, 0.093, 10.696], [4.33, 2.815, 13.462], [8.606, 1.373, 12.045], [7.18, 6.887, 6.103], [9.618, 8.591, 7.461], [4.173, 1.392, 12.645], [2.889, 2.609, 8.472], [0.799, 9.49, 10.076], [10.029, 3.591, 10.811], [7.684, 4.819, 9.651], [6.654, 5.325, 6.013], [10.306, 4.992, 11.608], [2.307, 5.9, 5.752], [6.117, 7.909, 5.372], [4.946, 4.983, 11.246], [0.992, 3.598, 6.946], [3.971, 4.319, 10.137], [8.722, 7.001, 5.543], [9.981, 7.708, 11.514], [6.251, 1.048, 8.519], [8.091, 9.01, 7.826], [4.966, 3.968, 12.48], [3.432, 8.661, 8.398], [2.674, 0.666, 10.662], [0.346, 0.955, 14.696], [0.709, 1.144, 8.393], [8.091, 2.907, 15.307], [4.889, 4.062, 7.525], [9.201, 6.27, 11.425], [2.571, 5.163, 8.226], [4.986, 8.916, 5.997], [2.019, 7.518, 11.611], [1.685, 0.187, 9.417], [1.002, 9.594, 12.712], [0.806, 8.001, 5.505], [0.138, 6.085, 7.17], [6.625, 2.439, 6.374], [5.512, 2.55, 14.592], [7.922, 1.011, 10.646], [7.035, 0.408, 15.071], [9.118, 10.518, 12.785], [8.495, 3.589, 10.318], [3.599, 7.792, 11.38], [2.778, 10.134, 8.39], [0.804, 8.596, 11.444], [1.266, 2.675, 8.28], [3.678, 4.028, 8.592], [6.469, 0.862, 6.895], [5.031, 3.109, 19.188], [4.024, 0.254, 11.524], [7.475, 2.031, 12.963], [7.447, 4.266, 8.155], [7.717, 10.283, 6.838], [4.834, 8.659, 7.604], [3.55, 8.438, 5.311], [6.774, 0.25, 9.822], [1.484, 5.181, 7.0], [7.299, 7.582, 7.588], [9.965, 2.312, 11.858], [7.582, 9.424, 9.311], [10.099, 9.156, 14.874], [5.354, 0.035, 5.97], [3.921, 9.209, 12.138], [2.321, 7.546, 5.933], [7.434, 10.31, 19.01], [4.804, 0.867, 20.481], [3.503, 4.8, 24.665], [5.949, 8.294, 24.713], [10.171, 2.864, 18.725], [6.268, 6.542, 22.901], [7.385, 1.294, 23.181], [1.928, 6.345, 19.09], [3.548, 6.539, 22.704], [10.135, 1.276, 20.742], [10.151, 8.298, 20.616], [8.802, 10.042, 22.704], [7.386, 4.794, 23.187], [8.756, 8.295, 24.662], [3.502, 1.295, 24.656], [2.137, 8.292, 23.182], [5.944, 1.29, 24.706], [8.319, 2.997, 17.336], [8.937, 1.006, 16.96], [6.998, 4.596, 17.39], [8.846, 9.996, 20.525], [7.677, 4.843, 21.091], [8.75, 1.296, 24.657], [7.661, 3.106, 19.331], [8.343, 6.317, 17.14], [10.05, 6.542, 24.29], [10.174, 10.081, 18.797], [2.137, 4.794, 23.187], [4.802, 10.04, 24.284], [6.267, 3.044, 22.898], [1.022, 10.043, 22.903], [6.326, 4.84, 19.466], [2.124, 3.253, 19.027], [5.948, 4.789, 24.716], [7.451, 6.534, 19.132], [8.796, 3.048, 22.704], [4.799, 6.541, 24.292], [2.134, 1.294, 23.185], [3.547, 3.05, 22.706], [8.872, 6.646, 20.552], [7.388, 8.292, 23.186], [3.515, 3.169, 20.59], [1.018, 6.542, 22.895], [2.36, 1.4, 20.967], [9.583, 4.591, 17.207], [6.453, 7.054, 16.528], [9.174, 3.109, 20.672], [8.754, 4.8, 24.662], [3.55, 10.04, 22.7], [1.017, 3.043, 22.895], [2.189, 10.005, 19.192], [7.704, 8.349, 21.09], [10.153, 4.857, 20.344], [2.369, 8.15, 21.039], [1.058, 1.298, 19.263], [4.447, 8.275, 19.526], [10.049, 10.042, 24.292], [3.511, 6.405, 20.452], [0.699, 8.29, 24.712], [0.693, 1.294, 24.714], [4.799, 3.043, 24.291], [2.391, 4.779, 21.107], [0.697, 4.79, 24.712], [7.619, 1.291, 21.096], [3.506, 8.293, 24.655], [3.578, 9.829, 20.555], [10.048, 3.043, 24.289], [0.995, 8.241, 19.136], [5.514, 9.499, 17.224], [6.354, 1.48, 19.512], [6.273, 10.041, 22.893], [8.796, 6.544, 22.704], [6.317, 5.125, 10.428], [8.47, 8.964, 16.852], [9.198, 6.516, 15.426], [-0.093, 10.245, 16.685], [8.063, 6.236, 12.488], [6.532, 1.692, 17.446], [7.634, 7.997, 14.149], [3.631, 7.407, 16.438], [0.668, 4.76, 18.452], [3.04, 3.324, 14.236], [0.414, 3.448, 14.711], [1.59, 4.805, 16.826], [7.186, 10.327, 16.991], [4.446, 6.47, 11.778], [4.878, 4.931, 20.899], [4.138, 3.807, 16.766], [4.986, 7.621, 17.57], [10.016, 6.671, 18.517], [4.713, 5.926, 18.59], [1.278, 7.096, 15.279], [1.164, 1.021, 17.192], [0.949, 8.68, 17.125]]}, "run_times": ["melt and quench of 2 cells with the learned potential PET-MAD, 64 runs (166 atoms): 1,967 to 9,373 s each on 4 vCPUs (AMD EPYC, Intel Xeon).", "r²SCAN relaxation, 128 runs (166 atoms): 128 to 1,095 s each on 16 vCPUs (AMD EPYC, Intel Xeon).", "HSE06 single point, 4 runs (166 atoms): 546 to 1,048 s each on 16 vCPUs (AMD EPYC, Intel Xeon)."]}